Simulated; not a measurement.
{"formula": "V2O5", "space_group": "P2_1/m", "property": "point defect", "of": {"defect": "Fe on V's site", "site": ["V", "2e", 0.1953, 0.25, 0.4002]}, "method": {"name": "HSE06 supercell at one k-point, with the atoms held where r²SCAN+rVV10 left them after a search in PBEsol, and corrected for its size", "program": "VASP 6.6.1, with our DFT code for the band gap and the permittivities, and pydefect 0.10.1 for the correction", "known_error": "Twelve levels of V to Ni in five semiconductors, none an oxide or halide, lay 0.2 eV too near the valence band on average and up to 0.75."}, "notes": ["Charges from +3 to −4 were calculated, in a supercell of 84 atoms whose images lie 10.0 Å apart. There, at one mean-value k-point, away from Γ, VASP relaxed 36 defect structures with PBEsol, and then, with r²SCAN+rVV10, the best at each charge that the defect held. A relaxation stops, often at its first step in the second functional, once it is predicted to gain under 4 meV more in the first or 8 meV in the second, and that gain is counted. One that runs out of steps may have up to 50 meV left. The size correction (after Kumagai and Oba) uses a static permittivity of 6 to 48 by axis. Of two sites it is on the one that is lowest at a charge of −3, by 0.66 eV in PBEsol. Its other charges were started only there, and on another site its levels may differ.", "The remaining notes are on the crystal's structure and ground state.", "The measured crystal that matches it was made under high pressure, and may be only metastable at normal pressure.", "A real form can lie above another if it is made at high pressure or temperature. DFT can also misrank two forms, as r²SCAN puts rutile above anatase, and hcp Co above bcc.", "The gap in r²SCAN+rVV10 is typically 20 to 30% too narrow, by our tests."], "caution": "Some of these results are doubtful; see the notes after them.", "structure": {"cell": {"a": 6.261, "b": 3.537, "c": 7.043, "beta": 90.46}, "sites": [["V", "2e", 0.1953, 0.25, 0.4002], ["V", "2e", 0.742, 0.25, 0.2181], ["O", "2e", 0.0369, 0.25, 0.1983], ["O", "2e", 0.261, 0.25, 0.6958], ["O", "2e", 0.4397, 0.25, 0.3242], ["O", "2e", 0.6765, 0.25, 0.0038], ["O", "2e", 0.8542, 0.25, 0.5325]], "relaxed_in": "r²SCAN+rVV10", "starting_structure": "a measured one from the Crystallography Open Database"}, "values": {"stable_charges": null, "transition_levels": null}, "ground_state": {"method": "r²SCAN+rVV10", "program": "our DFT code", "energy_above_hull_meV_per_atom": 16, "magnetic_order": "none"}, "notes_on_the_results": {"notes": ["VASP then ran HSE06 on seven of the defect's structures and on the perfect cell, with the atoms held. Those are the states that were stable in r²SCAN or might become so, and the hybrid hasn't tested any other charge. The valence-band top is the perfect cell's highest level, moved by r²SCAN's step from its k-point to the true top, and the gap of 2.9 eV is HSE06's by our DFT code.", "Its levels in HSE06 aren't settled, since not every run finished soundly.", "Counting from the valence-band top, the study from r²SCAN+rVV10's energies, in the same gap, has (+3/+1) at 0.16 eV; (+1/0) at 0.76 eV; (0/−1) at 1.80 eV; (−1/−2) at 2.69 eV. Not all of that study's levels are settled.", "These further numbers aren't settled. By HSE06's own states, at +3, +2, +1, 0, −1 and −2, (+1/0) lies 0.71 eV above the valence-band top, (0/−1) lies 1.23 eV above the valence-band top and (−1/−2) lies 0.12 eV below the conduction-band bottom.", "The remaining notes are on the crystal's structure and ground state.", "The crystal lies 16 meV per atom above another structure of this formula, one from our own calculations in space group P4/n."]}, "run_times": {"this_property": ["Our DFT code, r²SCAN single point, 2 runs (14 atoms): 8 s (60 k-points) and 17 s (252 k-points) on 4 vCPUs.", "Our DFT code, r²SCAN single point with band energies (14 atoms, 60 k-points, bands at 137 k-points): 7 s on 16 vCPUs (AMD EPYC).", "Our DFT code, r²SCAN single point with band energies, 4 runs (14 atoms): from 6 s (60 k-points, bands at 10 k-points) to 11 s (108 k-points, bands at 4 k-points) on 4 vCPUs, summing to 37 s.", "Our DFT code, HSE06 single point with band energies (14 atoms, 72 k-points, bands at 6 k-points): 93 s on 16 vCPUs (AMD EPYC).", "Our DFT code, r²SCAN DFPT Γ-point phonons, permittivity and Born charges with their ground state (14 atoms, 96 k-points, further k-points of its own for the field's response): 23 s on 16 vCPUs (AMD EPYC).", "pydefect, finite-size charge corrections, 44 runs: 2 to 4 s each on 4 vCPUs, summing to 1.9 min.", "Its runs, timed or not, include those on the perfect crystal, and the semilocal search for the defect's structures."]}}